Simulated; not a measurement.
{"formula": "RbSbBrF3", "space_group": "P-1", "property": "lattice thermal conductivity", "of": {"temperature_K": 300}, "method": {"name": "the phonons' Boltzmann equation with three-phonon, four-phonon and isotope scattering, and wave-like tunnelling between branches, on forces from r²SCAN", "program": "The DFT code, phono3py 4.13 and FourPhonon 1.3, with our own scripts for the force constants", "known_error": "In our tests near 300 K, some in PBEsol, crystals that were too anharmonic for this method or had imaginary modes came out at 0.3 to 4 times the measured value."}, "notes": ["Wavevectors q are in the reciprocal axes of the conventional cell.", "The values leave out spin–orbit coupling.", "The remaining notes are on the crystal's structure and ground state.", "The gap of a halide in r²SCAN is typically 25 to 35% too narrow, by our tests."], "caution": "Some of these results are doubtful; see the notes after them.", "structure": {"cell": {"a": 4.494, "b": 7.7, "c": 8.97, "alpha": 110.45, "beta": 100.04, "gamma": 104.07}, "sites": [["Rb", "2i", 0.0148, 0.189, 0.3504], ["Sb", "2i", 0.314, 0.6608, 0.2078], ["Br", "2i", 0.437, 0.2675, 0.0714], ["F", "2i", 0.2209, 0.2584, 0.6988], ["F", "2i", 0.305, 0.6232, 0.415], ["F", "2i", 0.3962, 0.9446, 0.3189]], "relaxed_in": "r²SCAN", "starting_structure": "a measured one from the Crystallography Open Database"}, "values": {"conductivity_W_per_m_K": null}, "ground_state": {"method": "r²SCAN", "program": "dft", "energy_above_hull_meV_per_atom": 0, "magnetic_order": "none"}, "notes_on_the_results": {"notes": ["The conductivity isn't settled, since at 300 K the calculated widths of its phonons are on average 8.7% of their frequencies, and we trust this perturbation theory only up to 8%. The fitted force constants give no imaginary phonon.", "The solution itself came to 0.49 W/(m K), as a mean over directions. That and the figures below may be far off, and count as no values. In our tests, crystals that were too anharmonic mostly came out at 0.4 to 0.9 times their measured conductivities, but CuI at 4 times. The force constants were fitted to the forces in 142 randomly displaced supercells, with Born charges found by perturbation theory with r²SCAN.", "By direction, the solution came to 0.56 W/(m K) along a, 0.46 along b and 0.48 along c, and its principal values are 0.41, 0.43 and 0.62. The lowest lies 38° from the normal to b and c.", "The heat capacity is 1.67 MJ/(m³ K). In displacements as large as classical thermal motion's, the cubic forces are 22% of the harmonic ones. The strongest bonds set that figure, which says little of a loosely held atom. Over all the modes, most of which carry little heat, the phonons' widths are on average 8.7% of their frequencies. Four-phonon collisions make 23% of the scattering of those that carry the heat.", "Half of the heat is carried by phonons below 31 cm⁻¹, and nine tenths below 257, in a spectrum that reaches 559 and whose widest gap runs from 291 to 459. Half is carried by free paths of over 3.0 nm, in modes that hold 1.9% of the heat capacity. Half is carried by phonons that are faster than 1.3 km/s, and half by those that live longer than 2.4 ps. These medians follow whichever modes still carry the heat, so more scattering can raise them.", "By frequency, in steps of 50 cm⁻¹ from zero, the shares of the heat are 65, 15, 7, 2, 1, 3, 0, 0, 0 and 3%, with 4% above 500. By branch, counted from the lowest at each wavevector, the first 6 carry 19, 22, 18, 4, 3 and 2%, and the other 30 together 32%.", "These are the 8 modes with the largest shares of the heat on this mesh of 637 wavevectors, each with its number of equivalent wavevectors, its frequency, speed and lifetime, and their joint share: branch 3 at q = (0, 0, 1/7), ×2, 17 cm⁻¹, 2.9 km/s, 8.9 ps, 1.9%; branch 3 at q = (0, 1/7, −1/7), ×2, 18 cm⁻¹, 2.5 km/s, 9.2 ps, 1.8%; branch 3 at q = (1/13, 0, 0), ×2, 14 cm⁻¹, 2.3 km/s, 12 ps, 1.7%; branch 2 at q = (1/13, 0, −1/7), ×2, 12 cm⁻¹, 1.6 km/s, 19 ps, 1.4%; branch 2 at q = (0, 1/7, 0), ×2, 12 cm⁻¹, 1.6 km/s, 17 ps, 1.4%; branch 3 at q = (1/13, 0, −1/7), ×2, 21 cm⁻¹, 2.8 km/s, 6.4 ps, 1.3%; branch 3 at q = (1/13, −1/7, 0), ×2, 21 cm⁻¹, 2.7 km/s, 5.7 ps, 1.2%; branch 2 at q = (1/13, 0, 0), ×2, 10 cm⁻¹, 1.7 km/s, 16 ps, 1.2%. The modes nearest Γ also stand for the longer waves that the mesh misses, so their shares, and those of the lowest frequencies, depend on the mesh. The four-phonon rates are sampled at random, so the lifetime and share of a mode that is scattered mostly that way can be far off.", "It would be 23% higher without four-phonon scattering, the same with one isotope of each element, and the same by relaxation times, which treat every collision as resisting the flow. Tunnelling between modes gives 36% of it, or 0.18 W/(m K), which is left out of the shares of the heat above. Our own correction for the longest sound waves, which phono3py's mesh samples poorly, gives 7% of the conductivity. In grains of 100 nm, whose walls scatter every phonon, it is 0.46 W/(m K), or 94% as much. That includes 0.18 W/(m K) of tunnelling, which was calculated again with the walls' scattering added to the modes' widths. Of the heat in those grains, tunnelling aside, half is carried below 33 cm⁻¹ and nine tenths below 263, and the lowest three branches carry 56%. With tunnelling, the conductivity within such a grain is 0.53 W/(m K) along a, 0.43 along b and 0.46 along c. Tunnelling isn't calculated again for the mean values without four-phonon scattering and with one isotope of each element, but is held at 0.18 W/(m K).", "By the fitted force constants, the lowest optical mode at Γ is 40 cm⁻¹, with 38% of its kinetic energy on Sb, 28% on Rb, 18% on Br and 16% on F; and the lowest mode of the waves that double the cell, at q = (0, 1/2, 0), is 22 cm⁻¹, moving the atoms mostly along c, with 36% of its kinetic energy on Sb, 27% on Rb, 25% on Br and 12% on F. Under 40 cm⁻¹ the fit can be off by tens of cm⁻¹, and can hide a weak instability. A mode can be low because its atoms are heavy, so these shares needn't show which atom is held most loosely.", "At 300 K its phonons are strongly damped. Heat then also shifts their frequencies, which is left out, and can change the value by a third or more.", "A separate calculation of its harmonic spectrum, by frozen waves, found no imaginary mode at its own wavevectors."]}, "run_times": {"this_property": ["Drawing of randomly displaced supercells: 2 s on 4 vCPUs (Intel Xeon).", "r²SCAN single point, 62 runs: from 8 s (60 atoms, 4 k-points) to 14 s (60 atoms, 6 k-points) on 16 vCPUs (AMD EPYC), summing to 11 min.", "r²SCAN single point, 84 runs: from 13 s (36 atoms, 4 k-points) to 35 s (36 atoms, 2×2×2 k-mesh) on 4 vCPUs (AMD EPYC), summing to 29 min.", "r²SCAN DFPT permittivity and Born charges with their ground state (12 atoms, 45 k-points, further k-points of its own for the field's response): 14 s on 16 vCPUs (AMD EPYC).", "phono3py and FourPhonon, phonon Boltzmann transport with three-phonon scattering and randomly sampled four-phonon processes, after a fit of force constants to given forces (12 atoms, 637 three-phonon q-points): 8.4 min on 16 vCPUs (AMD EPYC).", "Together these used 7.1 vCPU-hours."]}}